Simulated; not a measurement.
{"material": "amorphous SiO₂/largely crystalline HfO₂ with an oxide layer of 50% Sm and 50% V", "family": "dipole layers between amorphous silica and largely crystalline hafnia", "design": {"dopant": "Sm", "codopant": "V", "share": 50}, "added_cations_1e14_per_cm2": {"Sm": 3.63, "V": 3.63}, "method": "Learned potentials made this structure. NEP89 quenched the two films, and PET-MAD relaxed them, and then, with every mass set to 25 u, melted the middle of the stack at 5000 K, held it at 3200 K for 4.5 ps, cooled it to 1400 K in 9 ps and then to 100 K, and relaxed it. r²SCAN in our DFT code at 500 eV (PAW, Γ point, dipole correction) then relaxed it for up to 12 steps, towards 0.12 eV/Å. Atoms tagged 0 stayed where the potentials put them, and those tagged 2 moved as one body. The undoped stacks' and crystalline oxides' values were calculated beforehand in our DFT code, with the same PAW files. A threshold shift is the vacuum step of a blank, which is the same stack with a layer of HfO₂, less this stack's. The learned potential is poor for open 4f shells, so it melted Y in place of Sm, and only the DFT relaxation tells the two apart. There Sm is trivalent, with its 4f electrons held in the core, so their levels are left out of the gap.", "check_against_measurements": "This method missed its check: for six elements, differences between mean shifts were 0.32 V off, where 0.25 was allowed and predicting no change gives 0.44. That supports a large change's direction, and not its size. The other quantities are unchecked. No measured shift was compared for Sm. No measured shift was compared for V.", "limits": "There is no silicon channel, gate metal or fixed charge, and the layer was put at the interface by hand. The potentials have no explicit long-range electrostatics. PET-MAD's energies favour large dipoles more than r²SCAN's do, so it probably exaggerates differences between layers. The slab's free faces can set its gap. The melt's height is fixed by an assumed volume for each oxide, which the added thickness mostly repeats.", "note": "This is one small glass. Its step scatters from glass to glass by 0.6 to 1.2 V, depending on the layer, so only the mean of many is a prediction. A state's shares are as our DFT code divides it among the atoms, and another division would give other shares.", "caution": "Some of these results are doubtful; see the notes after them.", "zero_of_the_shifts": "The blank only adds HfO₂ to HfO₂, which should shift nothing, yet its vacuum step lies 0.26 ± 0.05 V from that of the stack with no layer, for an unknown cause. So the zero of these shifts is unsure by about that much, and those from the blank were mostly more negative than the measured ones. This layer's mean shift is negative from the blank and positive from the stack with no layer, so the calculation doesn't show which way it moves a threshold.", "threshold_shift_of_all_cells_V": {"mean": -0.241, "standard_error": 0.066, "cells": 127, "mean_from_the_stack_with_no_layer": 0.026}, "r2SCAN": {"vacuum_step_hafnia_less_silica_eV": -1.08, "slab_gap_eV": 1.641, "highest_filled_state_shares": {"O": 0.95, "Si": 0.01, "Hf": 0.02, "V": 0.01, "Sm": 0.01}, "lowest_empty_state_shares": {"O": 0.24, "Si": 0.01, "Hf": 0.0, "V": 0.74, "Sm": 0.01}, "threshold_shift_V": -0.538, "largest_force_left_eV_per_angstrom": 0.526, "dopants": {"Sm": {"effective_coordination_number": 5.27, "oxygen_bond_angstrom": 2.323, "share_of_its_oxygens_on_Si": 0.21, "share_of_its_oxygens_on_Hf": 0.47}, "V": {"effective_coordination_number": 3.83, "oxygen_bond_angstrom": 1.72, "share_of_its_oxygens_on_Si": 0.38, "share_of_its_oxygens_on_Hf": 0.19}}, "Si_O_Si_bridges": 44, "oxygens_on_one_Si": 8, "O_O_bonds": 0}, "structure_from_the_learned_potentials": {"cell_angstrom": [10.5, 10.5, 30.0], "elements": "O O O O Si O Si O O O O O Si O O Si Si Si O Si Si O O O Si O Si O O Si O O O Si O O O O O Si Si O O Si O O O O O Si Si O O O O O O Si Si O Si O O O Si Si O O Si O O Si O O Hf Hf O O O O O O O O O Hf Hf O Hf O Hf Hf Hf Hf O O Hf O Hf O O O O O O O O Hf Hf O Hf Hf Hf O O O Hf O O O O O O Hf O Hf O O O O O O Hf Hf O O O Hf O O O O Hf Hf O V O O O Sm O O Sm Sm V O O O O Sm O O O O V V O O", "tags": "101100001101111010111001000011101101111100010001011101000000111001010010112112121122211212111222212212111212222211222221211211111212212111122212111111111111111111111111", "positions_angstrom": [[5.3, 7.457, 10.469], [8.443, 6.073, 7.994], [6.732, 5.359, 12.726], [5.542, 9.84, 12.054], [9.724, 2.888, 8.475], [2.887, 0.908, 8.18], [4.263, 3.494, 7.147], [10.034, 6.24, 5.984], [0.571, 9.134, 10.4], [1.688, 7.494, 12.229], [4.219, 4.968, 6.48], [8.391, 6.161, 10.567], [3.515, 1.791, 9.439], [3.209, 5.871, 10.909], [10.376, 3.556, 13.894], [7.697, 0.242, 6.005], [1.91, 1.155, 12.042], [8.454, 5.959, 6.36], [7.061, 1.708, 11.292], [2.194, 5.92, 12.204], [6.646, 4.927, 14.347], [3.634, 6.554, 8.342], [2.22, 6.694, 6.178], [2.168, 1.548, 13.637], [1.938, 1.7, 7.093], [7.77, 4.581, 5.77], [6.352, 8.117, 6.264], [4.83, 7.526, 6.12], [7.516, 3.93, 9.675], [5.638, 0.907, 11.469], [8.995, 3.573, 11.76], [3.028, 2.708, 6.391], [8.915, 8.781, 9.077], [8.577, 5.169, 9.33], [8.655, 2.882, 7.288], [9.166, 1.938, 9.684], [7.318, 7.864, 12.104], [2.88, 5.525, 13.618], [2.485, 1.91, 10.724], [8.132, 2.739, 10.662], [7.491, 9.409, 8.648], [9.236, 10.458, 5.561], [0.541, 7.594, 8.079], [1.896, 8.743, 11.23], [6.641, 9.567, 5.532], [3.904, 3.24, 8.74], [10.012, 4.357, 9.11], [6.762, 9.645, 10.042], [6.643, 8.289, 7.847], [3.821, 7.008, 9.904], [7.877, 6.323, 12.108], [2.584, 7.655, 15.266], [7.672, 0.173, 7.639], [0.92, 4.926, 11.938], [0.144, 10.117, 7.846], [0.609, 8.67, 5.677], [5.844, 3.1, 6.976], [0.024, 8.908, 8.927], [0.727, 7.261, 6.478], [7.322, 1.73, 5.453], [9.992, 4.526, 12.611], [4.86, 1.668, 12.68], [2.982, 8.385, 10.096], [1.306, 0.767, 5.921], [0.179, 10.134, 6.216], [6.212, 8.615, 11.182], [0.671, 2.4, 7.894], [9.249, 5.946, 12.939], [3.73, 6.478, 6.745], [7.495, 7.1, 5.718], [4.819, 1.076, 10.073], [7.357, 3.101, 6.359], [4.881, 3.728, 18.919], [0.296, 0.916, 18.5], [7.414, 7.272, 24.119], [1.048, 3.735, 20.462], [10.381, 7.328, 19.045], [8.562, 2.022, 24.547], [7.571, 5.532, 20.778], [8.888, 3.773, 22.734], [10.27, 2.015, 20.848], [10.214, 9.386, 20.699], [3.311, 5.518, 24.545], [0.914, 3.769, 22.541], [0.875, 9.021, 24.5], [1.234, 0.255, 20.402], [8.976, 2.201, 19.107], [8.563, 9.02, 24.547], [6.362, 3.837, 20.436], [6.162, 3.774, 22.535], [3.934, 9.045, 19.002], [3.937, 1.893, 19.215], [1.365, 7.189, 20.327], [7.414, 3.772, 24.121], [3.317, 9.025, 24.544], [6.121, 9.023, 24.488], [4.753, 9.024, 23.014], [7.842, 7.263, 19.03], [10.005, 9.022, 23.025], [3.316, 2.022, 24.543], [8.696, 5.751, 17.228], [3.633, 3.772, 22.726], [8.003, 4.237, 14.808], [6.243, 6.234, 15.186], [2.811, 7.353, 18.846], [3.638, 7.272, 22.734], [7.787, 3.875, 18.981], [4.753, 2.024, 23.014], [7.417, 0.27, 24.12], [0.872, 2.023, 24.502], [10.005, 2.023, 23.026], [2.167, 3.77, 24.124], [6.588, 0.316, 20.449], [8.122, 0.335, 18.889], [8.886, 7.275, 22.729], [6.116, 5.523, 24.491], [2.167, 7.272, 24.125], [6.164, 7.27, 22.533], [0.916, 7.275, 22.54], [4.993, 5.561, 20.845], [3.636, 0.275, 22.727], [2.329, 5.237, 20.033], [2.341, 2.141, 20.476], [2.171, 0.271, 24.126], [5.492, 3.722, 14.496], [6.397, 7.205, 20.48], [9.817, 0.693, 14.544], [0.746, 2.295, 15.922], [5.047, 2.039, 20.938], [0.869, 5.526, 24.492], [5.017, 8.906, 20.758], [8.559, 5.525, 24.544], [4.75, 5.521, 23.016], [3.911, 5.586, 18.732], [6.121, 2.025, 24.488], [8.349, 8.958, 17.043], [10.377, 5.49, 20.913], [9.017, 5.551, 19.223], [5.282, 0.392, 18.94], [8.889, 0.272, 22.735], [0.915, 0.271, 22.545], [6.164, 0.271, 22.534], [8.952, 8.936, 19.108], [10.001, 5.525, 23.02], [2.324, 10.075, 12.042], [5.403, 1.984, 14.354], [3.5, 5.458, 16.758], [2.258, 8.999, 20.65], [8.781, 2.273, 17.074], [9.627, 4.149, 16.141], [2.732, 0.172, 18.889], [7.548, 9.027, 20.629], [7.007, 7.17, 16.932], [8.257, 0.468, 16.193], [0.385, 1.832, 13.99], [5.41, 6.938, 18.662], [10.373, 3.868, 18.815], [4.333, 1.256, 15.384], [1.89, 10.476, 16.349], [3.603, 9.586, 15.431], [7.541, 2.08, 20.648], [0.998, 5.494, 15.684], [4.633, 8.982, 17.094], [2.682, 2.471, 17.666], [1.474, 1.363, 17.184], [2.54, 5.982, 15.372], [0.299, 1.446, 12.208], [6.83, 1.155, 14.654]]}, "structure_after_r2SCAN": {"cell_angstrom": [10.5, 10.5, 30.0], "elements": "O O O O Si O Si O O O O O Si O O Si Si Si O Si Si O O O Si O Si O O Si O O O Si O O O O O Si Si O O Si O O O O O Si Si O O O O O O Si Si O Si O O O Si Si O O Si O O Si O O Hf Hf O O O O O O O O O Hf Hf O Hf O Hf Hf Hf Hf O O Hf O Hf O O O O O O O O Hf Hf O Hf Hf Hf O O O Hf O O O O O O Hf O Hf O O O O O O Hf Hf O O O Hf O O O O Hf Hf O V O O O Sm O O Sm Sm V O O O O Sm O O O O V V O O", "tags": "101100001101111010111001000011101101111100010001011101000000111001010010112112121122211212111222212212111212222211222221211211111212212111122212111111111111111111111111", "positions_angstrom": [[5.331, 7.567, 10.48], [8.443, 6.073, 7.994], [6.819, 5.644, 12.566], [5.573, 9.957, 12.084], [9.724, 2.888, 8.475], [2.887, 0.908, 8.18], [4.263, 3.494, 7.147], [10.034, 6.24, 5.984], [0.596, 9.253, 10.362], [1.638, 7.552, 12.092], [4.219, 4.968, 6.48], [8.531, 6.27, 10.494], [3.479, 1.808, 9.443], [3.278, 5.944, 10.87], [10.379, 3.821, 13.84], [7.697, 0.242, 6.005], [1.891, 1.208, 12.07], [8.454, 5.959, 6.36], [7.034, 1.812, 11.27], [2.218, 6.016, 12.112], [6.578, 5.54, 14.229], [3.634, 6.554, 8.342], [2.22, 6.694, 6.178], [2.246, 1.555, 13.631], [1.938, 1.7, 7.093], [7.77, 4.581, 5.77], [6.352, 8.117, 6.264], [4.83, 7.526, 6.12], [7.507, 4.012, 9.684], [5.622, 1.023, 11.458], [9.014, 3.688, 11.717], [3.028, 2.708, 6.391], [8.911, 8.781, 9.09], [8.606, 5.197, 9.322], [8.655, 2.882, 7.288], [9.146, 1.978, 9.698], [7.475, 8.084, 11.989], [2.907, 5.76, 13.544], [2.441, 1.938, 10.712], [8.132, 2.821, 10.66], [7.491, 9.409, 8.648], [9.236, 10.458, 5.561], [0.541, 7.594, 8.079], [1.922, 8.826, 11.165], [6.641, 9.567, 5.532], [3.904, 3.24, 8.74], [10.012, 4.357, 9.11], [6.739, 9.748, 10.005], [6.643, 8.289, 7.847], [3.867, 7.084, 9.876], [8.019, 6.541, 12.003], [2.989, 8.329, 14.723], [7.672, 0.173, 7.639], [0.981, 4.99, 11.799], [0.144, 10.117, 7.846], [0.609, 8.67, 5.677], [5.844, 3.1, 6.976], [0.024, 8.908, 8.927], [0.727, 7.261, 6.478], [7.322, 1.73, 5.453], [10.047, 4.666, 12.49], [4.809, 1.783, 12.654], [3.013, 8.459, 10.036], [1.306, 0.767, 5.921], [0.179, 10.134, 6.216], [6.24, 8.739, 11.173], [0.671, 2.4, 7.894], [9.367, 6.119, 12.851], [3.73, 6.478, 6.745], [7.495, 7.1, 5.718], [4.788, 1.102, 10.075], [7.357, 3.101, 6.359], [5.101, 4.813, 18.529], [0.617, 1.556, 18.247], [7.628, 8.352, 23.703], [1.289, 4.804, 20.054], [10.619, 8.386, 18.591], [8.775, 3.102, 24.131], [7.774, 6.587, 20.339], [9.102, 4.854, 22.318], [10.539, 3.101, 20.468], [10.517, 10.31, 20.358], [3.525, 6.599, 24.128], [1.128, 4.85, 22.125], [1.088, 10.102, 24.083], [1.606, 1.22, 20.102], [9.237, 3.223, 18.823], [8.777, 10.1, 24.131], [6.612, 4.883, 20.017], [6.376, 4.854, 22.118], [4.416, 10.025, 18.199], [4.229, 2.943, 18.712], [1.561, 8.355, 19.955], [7.628, 4.852, 23.704], [3.531, 10.106, 24.127], [6.335, 10.104, 24.072], [4.967, 10.104, 22.598], [8.067, 8.315, 18.612], [10.219, 10.103, 22.609], [3.53, 3.103, 24.127], [8.928, 6.779, 16.818], [3.847, 4.852, 22.31], [7.828, 4.85, 14.917], [6.228, 7.001, 14.801], [3.076, 8.538, 18.453], [3.851, 8.353, 22.318], [8.05, 4.888, 18.571], [4.967, 3.104, 22.597], [7.63, 1.351, 23.704], [1.086, 3.104, 24.086], [10.218, 3.103, 22.61], [2.38, 4.851, 23.708], [6.802, 1.34, 20.043], [8.38, 1.361, 18.683], [9.1, 8.356, 22.313], [6.33, 6.603, 24.075], [2.38, 8.352, 23.708], [6.377, 8.351, 22.116], [1.129, 8.355, 22.124], [5.204, 6.656, 20.42], [3.85, 1.355, 22.311], [2.522, 6.384, 19.68], [2.593, 3.252, 19.941], [2.385, 1.352, 23.709], [5.322, 4.442, 14.276], [6.652, 8.309, 20.067], [9.483, 1.244, 14.574], [0.933, 2.448, 15.678], [5.26, 3.006, 20.478], [1.083, 6.607, 24.076], [5.303, 10.079, 20.127], [8.773, 6.605, 24.127], [4.964, 6.602, 22.6], [4.114, 6.692, 18.473], [6.334, 3.105, 24.071], [8.454, 10.072, 16.764], [10.575, 6.562, 20.492], [9.252, 6.624, 18.805], [5.758, 1.572, 18.243], [9.103, 1.352, 22.318], [1.129, 1.351, 22.128], [6.378, 1.352, 22.118], [9.225, 9.969, 18.72], [10.214, 6.606, 22.603], [2.381, 10.128, 12.014], [5.498, 2.718, 14.07], [3.602, 6.304, 16.562], [2.504, 10.025, 20.504], [9.017, 3.035, 16.83], [9.757, 4.96, 15.904], [3.165, 1.122, 18.629], [7.825, 10.051, 20.293], [7.159, 8.197, 16.434], [7.498, 1.522, 16.391], [0.257, 2.042, 14.04], [5.599, 8.083, 18.256], [10.621, 4.874, 18.394], [4.897, 1.933, 15.4], [2.524, 10.906, 16.278], [3.859, 10.394, 14.583], [7.754, 3.149, 20.303], [1.13, 6.437, 15.455], [5.261, 9.909, 16.37], [2.892, 3.189, 17.152], [1.883, 1.815, 16.981], [2.705, 6.708, 15.115], [0.297, 1.483, 12.276], [7.056, 2.291, 14.134]]}, "notes_on_the_results": {"known_limit": "Where our DFT code holds a lanthanide's 4f shell in the core, it uses pslibrary's PAW files with an added f projector. That projector was set by agreement with VASP, so a repeat in VASP isn't wholly independent. "}, "run_times": ["melt and quench of 2 cells with the learned potential PET-MAD, 64 runs (168 atoms): 2,203 to 5,305 s each on 4 vCPUs (AMD EPYC, Intel Xeon).", "r²SCAN relaxation in our DFT code, 128 runs (168 atoms): 153 to 782 s each on 16 vCPUs (AMD EPYC, Intel Xeon).", "HSE06 single point in our DFT code, 4 runs (168 atoms): 536 to 917 s each on 16 vCPUs (AMD EPYC)."]}